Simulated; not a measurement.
{"what": "The least recoil energy that knocks Si(OH) off a surface, as in sputtering and in the ion step of plasma atomic layer etching", "surface": "4H-SiC(0001), with one OH on each top Si atom", "kick": "It's given to the group Si(OH), led by its Si, along the outward normal. All its atoms get the same velocity, whereas a real collision usually hits one. Of a recoil of the Si alone, only 62% would be the motion of the group as a whole, so its threshold could be quite different.", "series": "Other records change the material, its ending, the modifier, its coverage, the kicked atoms or the angle.", "method": "Born–Oppenheimer molecular dynamics in plane-wave PAW DFT, with r²SCAN in VASP, a cutoff of 400 eV and no dipole correction. It has a shifted 2×2 mesh, Gaussian smearing of 0.08 eV, whose free energy it follows, and the PAW files C, H, O and Si.", "search": "The kicked atoms are given one common velocity, and the rest start still, at 0 K. Velocity Verlet moves them on VASP's forces, with no thermostat and a time step that keeps each move under about 0.1 Å. As bonds stretch, the electrons are solved again from spin-polarised starts, and a lower state is taken. A trial near the threshold then goes back to about where that state became the lower. The energy that it still gains is added to the outward motion of the kicked atoms and their ligands. A trial ends once the leading atom has turned back, or has come clear, with whatever it carries, by 2.5 Å more than the covalent radii's sum and at least 4 Å, or by 0.8 Å less once it's over the whole slab and pulled by under 0.2 eV/Å. One that does neither in 1.6 ps or 700 steps, or that nears the slab's next image, counts as not leaving. One that is clear counts as leaving if it has energy to spare. That is its kinetic energy along the normal, less the binding that remains and the numerical drift of the total energy, of which a hot molecule, or one with atoms that weren't kicked, is charged only its rise's share. The binding comes from the slab and the fragment calculated apart, each neutral and as it stands. Kicks are tried until one that takes it off and one that doesn't lie within 6%. That assumes that a stronger kick never does less, which can fail where the atom runs into others or can take them with it. Where that seemed likely, a weaker kick was tried too.", "limits": "This is one site and one direction, and counts only the first flight. What leaves is taken to be neutral, and the electrons stay in their lowest state that was found. Their total spin is free to change, which a real flight may be too quick for, and would then cost more. There are no vibrations, which would spread the threshold, and no spin–orbit coupling, which would lower it for a heavy open-shell atom. It isn't the ion energy at which sputtering begins, since an ion passes on only part of its energy, and that has to be turned outwards.", "check_against_measurements": "Three thresholds in r²SCAN were checked against electron-beam damage. A threshold's largest part is the energy to free an atom, which was checked by 24 elements' cohesive energies, without zero-point or spin–orbit terms. In r²SCAN those are a mean of 0.36 eV (6%) off, and the differences between elements 0.51 eV (25%), of which 94% have the right sign. The three thresholds meet the marks that were set beforehand, and those differences miss theirs, of 20%. Neither check has a surface of this sort, so it's unchecked.", "slab": "C₄₈H₂₄O₁₂Si₄₈, over 98 Å². The slab was cut from the bulk crystal, with 4 bilayers and an H-capped back. The lowest bilayer and its H are held. The best arrangements from annealing with the learned potential PET-MAD-S were at most 0.01 eV lower in DFT. The full, ordered layer is an idealised ending. It ends on a hexagonally stacked bilayer, which is one of this polytype's two sorts of terrace. Its lattice is r²SCAN+rVV10's, from our DFT code. Its free atoms were relaxed in r²SCAN in VASP, to a largest force of 0.02 eV/Å.", "threshold_in_r²SCAN": {"eV": 13.4, "between_eV": [13.01, 13.73], "found": "as the middle of those two kicks, to within 2.7%", "the_Si_leaves_just_above_it_as": "Si(OH)", "ratio_to_the_frozen_removal_energy": 1.32}, "the_kicked_atoms": {"about": "In r²SCAN, before the kick. Bonds are judged by distance, up to 1.25 times the covalent radii's sum, but none is counted between a compound's cations, and only one for an H on a non-metal. Bader's charges scatter by about 0.1 e between like atoms, and divide a bond between the host's own atoms unreliably.", "kicked_mass_Da": 45.1, "depth_of_the_Si_under_the_highest_atom_Å": 2.06, "bonds_to_the_rest_Å": {"Si–C": [1.87, 1.88, 1.88]}, "bonds_within_the_group_Å": {"Si–O": [1.66], "O–H": [0.97]}, "Bader_charges_e": {"the_kicked_Si": 2.86, "the_whole_group": 2.06, "mean_of_the_atoms_that_hold_it": {"C": -2.74}}, "the_slab's_gap_on_these_k_points_eV": 3.1}, "frozen_removal_energy": {"about": "The energy to take the kicked atoms far away with every atom frozen, theirs and the slab's, as single points on the r²SCAN structure. The slab and the free atoms are each neutral, and each the lowest that a few starting spins led to. The other methods start from r²SCAN's electronic states, and only rVV10 has long-range dispersion. Nothing relaxes, so it's more than a desorption energy.", "eV": {"r²SCAN": 10.14, "r²SCAN+rVV10": 10.48, "PBEsol": 10.45, "RPBE": 8.93, "HSE06": 10.31}, "the_methods": "agree that it costs energy", "spread_eV": 1.55, "spread_%_of_r²SCAN's": 15.2, "moments_in_r²SCAN_μB": {"free Si(OH)": 1, "the slab that is left": 1.0}}, "trials_in_r²SCAN": [{"kick_eV": 13.01, "outcome": "the Si turned back", "after_fs": 237, "steps_calculated": 166, "highest_rise_of_the_group's_centre_Å": 3.65, "gained_by_changes_of_spin_state_eV": 0.12, "drift_of_the_total_energy_%_of_the_kick": 3.4}, {"kick_eV": 13.73, "outcome": "Si(OH) leaves", "after_fs": 150, "steps_calculated": 115, "highest_rise_of_the_group's_centre_Å": 4.44, "kinetic_energy_along_the_normal_eV": 0.67, "binding_that_remains_eV": 0.11, "spare_eV": 0.49, "gained_by_changes_of_spin_state_eV": 0.17, "drift_of_the_total_energy_%_of_the_kick": 1.2}, {"kick_eV": 14.49, "outcome": "Si(OH) leaves", "after_fs": 115, "steps_calculated": 86, "highest_rise_of_the_group's_centre_Å": 4.34, "kinetic_energy_along_the_normal_eV": 1.57, "binding_that_remains_eV": -0.01, "spare_eV": 1.46, "gained_by_changes_of_spin_state_eV": 0.13, "drift_of_the_total_energy_%_of_the_kick": 1.4}], "tests_of_the_method": {"The frozen removal energy in r²SCAN on a Γ-centred 3×3 mesh": {"eV": 10.14, "difference_eV": 0.0, "difference_%": 0.0}}, "structure": {"about": "In Å, with atoms counted from 0.", "cell": [[10.652, 0.0, 0.0], [-5.326, 9.225, 0.0], [0.0, 0.0, 25.3]], "symbols": ["C", "C", "C", "C", "C", "C", "C", "C", "C", "C", "C", "C", "Si", "Si", "Si", "Si", "Si", "Si", "Si", "Si", "Si", "Si", "Si", "Si", "C", "C", "C", "C", "C", "C", "C", "C", "C", "C", "C", "C", "Si", "Si", "Si", "Si", "Si", "Si", "Si", "Si", "Si", "Si", "Si", "Si", "C", "C", "C", "C", "C", "C", "C", "C", "C", "C", "C", "C", "Si", "Si", "Si", "Si", "Si", "Si", "Si", "Si", "Si", "Si", "Si", "Si", "C", "C", "C", "C", "C", "C", "C", "C", "C", "C", "C", "C", "Si", "Si", "Si", "Si", "Si", "Si", "Si", "Si", "Si", "Si", "Si", "Si", "H", "H", "H", "H", "H", "H", "H", "H", "H", "H", "H", "H", "O", "H", "O", "H", "O", "H", "O", "H", "O", "H", "O", "H", "O", "H", "O", "H", "O", "H", "O", "H", "O", "H", "O", "H"], "positions": [[-2.663, 4.612, 3.098], [-2.663, 7.687, 3.098], [0.0, 0.0, 3.098], [0.0, 3.075, 3.098], [0.0, 6.15, 3.098], [2.663, 1.537, 3.098], [2.663, 4.612, 3.098], [2.663, 7.687, 3.098], [5.326, 0.0, 3.098], [5.326, 3.075, 3.098], [5.326, 6.15, 3.098], [7.989, 1.537, 3.098], [-1.775, 6.15, 3.729], [3.551, 0.0, 3.729], [0.888, 1.537, 3.729], [0.888, 4.612, 3.729], [0.888, 7.687, 3.729], [3.551, 3.075, 3.729], [3.551, 6.15, 3.729], [8.876, 0.0, 3.729], [6.214, 1.537, 3.729], [6.214, 4.612, 3.729], [-4.438, 7.687, 3.729], [-1.775, 3.075, 3.729], [-1.775, 6.151, 5.617], [3.551, 0.001, 5.617], [0.888, 1.536, 5.617], [0.888, 4.611, 5.617], [0.888, 7.686, 5.617], [3.551, 3.076, 5.617], [3.551, 6.151, 5.617], [8.877, 0.001, 5.617], [6.214, 1.536, 5.617], [6.214, 4.611, 5.617], [-4.438, 7.686, 5.617], [-1.775, 3.076, 5.617], [-2.662, 4.614, 6.245], [-2.662, 7.689, 6.245], [-5.325, 9.223, 6.245], [0.0, 3.073, 6.245], [0.001, 6.148, 6.245], [2.663, 1.539, 6.245], [2.664, 4.614, 6.245], [2.663, 7.689, 6.245], [0.001, 9.223, 6.245], [5.326, 3.073, 6.245], [5.326, 6.148, 6.245], [7.989, 1.539, 6.245], [-2.662, 4.616, 8.129], [-2.662, 7.691, 8.129], [5.327, 9.22, 8.129], [0.001, 3.07, 8.129], [0.001, 6.145, 8.129], [2.664, 1.541, 8.129], [2.664, 4.616, 8.129], [2.664, 7.691, 8.129], [0.001, 9.22, 8.129], [5.327, 3.07, 8.129], [5.327, 6.145, 8.129], [7.99, 1.541, 8.129], [-0.887, 4.606, 8.763], [-0.887, 7.681, 8.763], [1.776, 0.006, 8.763], [1.776, 3.08, 8.763], [1.776, 6.155, 8.763], [4.439, 1.531, 8.763], [4.439, 4.606, 8.763], [4.439, 7.681, 8.763], [7.102, 0.006, 8.763], [7.102, 3.08, 8.763], [-3.55, 6.155, 8.763], [9.765, 1.531, 8.763], [-0.88, 4.596, 10.655], [-0.88, 7.671, 10.655], [1.782, 0.016, 10.656], [1.783, 3.091, 10.655], [1.782, 6.166, 10.655], [4.446, 1.521, 10.656], [4.446, 4.596, 10.656], [4.446, 7.671, 10.656], [7.108, 0.016, 10.655], [7.108, 3.091, 10.656], [-3.543, 6.166, 10.656], [9.771, 1.521, 10.655], [-2.648, 4.631, 11.263], [-2.648, 7.706, 11.263], [-5.311, 9.205, 11.263], [0.015, 3.055, 11.263], [0.015, 6.13, 11.263], [2.678, 1.557, 11.263], [2.677, 4.631, 11.263], [2.677, 7.706, 11.263], [0.015, 9.205, 11.263], [5.341, 3.055, 11.263], [5.34, 6.13, 11.263], [8.003, 1.556, 11.263], [-2.663, 4.613, 2.0], [-2.663, 7.688, 2.0], [0.0, 0.0, 2.0], [0.0, 3.075, 2.0], [0.0, 6.15, 2.0], [2.663, 1.538, 2.0], [2.663, 4.613, 2.0], [2.663, 7.688, 2.0], [5.326, 0.0, 2.0], [5.326, 3.075, 2.0], [5.326, 6.15, 2.0], [7.989, 1.538, 2.0], [-2.547, 4.709, 12.914], [7.302, 5.073, 13.327], [-2.546, 7.785, 12.914], [-3.347, 8.152, 13.326], [-5.211, 9.128, 12.914], [4.64, 8.762, 13.326], [0.116, 2.978, 12.914], [-0.686, 2.61, 13.325], [0.116, 6.052, 12.914], [-0.686, 5.686, 13.326], [2.779, 1.636, 12.914], [1.978, 2.006, 13.325], [2.778, 4.709, 12.914], [1.976, 5.077, 13.325], [2.778, 7.784, 12.914], [1.976, 8.151, 13.325], [0.116, 9.127, 12.914], [-0.685, 8.758, 13.325], [5.442, 2.976, 12.914], [4.642, 2.607, 13.326], [5.442, 6.053, 12.914], [4.639, 5.688, 13.326], [8.105, 1.634, 12.914], [7.303, 2.001, 13.326]], "held_atoms": [0, 1, 2, 3, 4, 5, 6, 7, 8, 9, 10, 11, 12, 13, 14, 15, 16, 17, 18, 19, 20, 21, 22, 23, 96, 97, 98, 99, 100, 101, 102, 103, 104, 105, 106, 107], "kicked_atoms": [84, 108, 109], "direction_of_the_kick": [0, 0, 1], "moves_of_over_0.2_Å_by_the_end_of_the_trial_at_13.73_eV": {"Si 84": [-0.88, -0.14, 4.44], "O 108": [-0.52, 0.19, 4.46], "H 109": [0.87, 0.59, 4.14], "O 110": [-0.05, -0.22, 0.04], "H 111": [-0.11, -0.45, 0.06], "H 117": [-0.18, 0.15, 0.06], "H 123": [0.12, -0.16, 0.18], "O 124": [0.01, 0.21, 0.03], "H 125": [0.02, 0.4, 0.14], "H 131": [-0.12, -0.18, 0.07]}}, "run_times": ["r²SCAN relaxation in VASP (132 atoms): 755 s on 32 vCPUs (Intel Xeon).", "single point in VASP (r²SCAN), 6 runs (129 to 132 atoms): 136 to 1,532 s each on 32 vCPUs (AMD EPYC, Intel Xeon).", "single points of a free atom or molecule in VASP, in several spin states (r²SCAN), 3 runs (3 atoms): 35 to 45 s each on 16 vCPUs (Intel Xeon).", "a leg of a r²SCAN trajectory in VASP, 17 runs (132 atoms): 1,222 to 7,735 s each on 32 vCPUs (AMD EPYC, Intel Xeon).", "single points in VASP (r²SCAN, r²SCAN+rVV10, PBEsol, RPBE), 2 runs (129 to 132 atoms): 314 to 530 s each on 32 vCPUs (AMD EPYC, Intel Xeon).", "single points of a free atom or molecule in VASP, in several spin states (r²SCAN, r²SCAN+rVV10, PBEsol, RPBE) (3 atoms): 55 s on 16 vCPUs (AMD EPYC).", "r²SCAN single point in VASP, with Bader's charges by critic2 (132 atoms): 151 s on 32 vCPUs (AMD EPYC).", "single points in VASP (r²SCAN, HSE06), 2 runs (129 to 132 atoms): 1,801 to 5,182 s each on 32 vCPUs (AMD EPYC, Intel Xeon).", "single points of a free atom or molecule in VASP, in several spin states (r²SCAN, HSE06) (3 atoms): 63 s on 16 vCPUs (AMD EPYC)."]}